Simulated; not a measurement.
{"formula": "KNb3O8", "space_group": "Pmmn", "property": "spin–orbit splittings at the band edges", "method": {"name": "r²SCAN with spin–orbit coupling", "program": "dft", "known_error": "In our tests on 11 semiconductors with no atom heavier than tellurium, r²SCAN's split-off energies were typically 5% under the measured ones (in Carrier and Wei, arXiv:cond-mat/0403409), while its gaps are usually too narrow, and its spin splittings have had only one test against measurement (Sakano et al., arXiv:1205.3005)."}, "notes": ["The bands, and so the gap, were made self-consistent with spin–orbit coupling, with no atom moved.", "The crystal has an inversion, which with time reversal keeps every level twofold, so no band's spins are split.", "Coordinates of k are in the reciprocal axes of the conventional cell.", "The remaining notes are on the crystal's structure and ground state.", "In a wide-gap oxide of Ti, V, Nb, Ta, Mo or W, the gap in r²SCAN is typically 0 to 15% below the measured edge of absorption, by our tests."], "structure": {"origin_choice": 2, "cell": {"a": 3.801, "b": 9.018, "c": 10.912}, "sites": [["K", "2a", 0.25, 0.25, 0.0589], ["Nb", "2b", 0.25, 0.75, 0.4859], ["Nb", "4e", 0.25, 0.0602, 0.7302], ["O", "2a", 0.25, 0.25, 0.5665], ["O", "2a", 0.25, 0.25, 0.8155], ["O", "4e", 0.25, 0.5599, 0.8559], ["O", "4e", 0.25, 0.5925, 0.3208], ["O", "4e", 0.25, 0.5949, 0.5914]], "relaxed_in": "r²SCAN", "starting_structure": "a guess, made by putting other elements into another crystal's structure, and relaxing or resizing it with learned potentials"}, "values": {"r²SCAN_gap_without_the_coupling_eV": 3.1, "r²SCAN_gap_with_the_coupling_eV": 3.1, "valence_top_at": "zone-boundary point k = (0.5, 0.5, 0.5)", "conduction_bottom_at": "zone-boundary point k = (0, 0, 0.5)", "valence_spin_splitting_meV": 0, "valence_spin_splitting_coefficient_α_eV_Å": 0, "conduction_spin_splitting_meV": 0, "conduction_spin_splitting_coefficient_α_eV_Å": 0}, "measured": ["Measured on KNb3O8 (Cmcm): optical gap 3.06 eV (solid-state synthesis, photocatalyst powder)."], "ground_state": {"method": "r²SCAN", "program": "dft", "energy_above_hull_meV_per_atom": 4, "magnetic_order": "none"}, "notes_on_the_results": {"notes": ["Without the coupling, neither edge is a threefold level that lies clear of the other bands, so no split-off energy is given."]}, "run_times": {"this_property": ["r²SCAN+SOC single point with band energies (24 atoms, 36 k-points, with a search for the band edges over many further k-points): 31 s on 16 vCPUs (Intel Xeon)."]}}